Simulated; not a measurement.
{"formula": "Hf2ZrNi4Bi2Sb2", "space_group": "I-42m", "property": "Seebeck coefficient against doping and temperature", "of": {"carriers": "electrons"}, "method": {"name": "Boltzmann equation at a constant relaxation time, on r²SCAN's bands with spin–orbit coupling", "program": "The DFT code and BoltzTraP2 26.3.1", "known_error": "In our tests on 18 doped crystals with gaps under 1 eV in r²SCAN, it missed 76 measured coefficients by 24 μV/K in the median, and nine in ten by under 100."}, "notes": ["BoltzTraP2 interpolated the bands from 210 k-points that symmetry leaves distinct, and misses further points near the edges by about 2 meV.", "In an intermetallic compound of a transition metal, HSE06 can make the gap far too wide.", "Each mass is that of one parabolic band with as many electrons and the same conductivity or Seebeck coefficient. Those are of the electrons alone, and count the undoped crystal's own among them.", "The values without an axis are for grains of all orientations side by side.", "While one sign of carrier conducts, the coefficient depends on how the relaxation time changes with energy, and not on its length. The second set of values has scattering in proportion to the density of states, which in doped crystals missed measurements by more, nearly always falling short, and sometimes had the wrong sign.", "Doping only moves the Fermi level in the static crystal's bands, which is crude at 10²¹ per cm³. Phonon drag and polarons are left out, and whether the crystal can be so doped or so heated isn't calculated.", "The remaining notes are on the crystal's structure and ground state.", "Without spin–orbit coupling, the gap in r²SCAN of a compound of Pb, Bi or Po can be far wider than the real one, as it is in PbTe and Bi₂Te₃."], "caution": "Some of these results are doubtful; see the notes after them.", "values": {"net_doping_per_cm3": [1e+18, 1e+19, 1e+20, 1e+21], "seebeck_coefficient_microvolt_per_K": {"300 K": [-542, -348, -177, -61], "600 K": [-437, -460, -273, -115], "900 K": [-88, -313, -327, -154]}, "seebeck_coefficient_with_scattering_by_density_of_states_microvolt_per_K": {"300 K": [-445, -255, -109, -27], "600 K": [-333, -371, -194, -60], "900 K": [11, -202, -247, -94]}, "seebeck_coefficient_by_axis_microvolt_per_K": {"a": {"300 K": [-528, -336, -174, -67], "600 K": [-318, -462, -280, -125], "900 K": [32, -236, -336, -166]}, "c": {"300 K": [-560, -364, -180, -52], "600 K": [-625, -457, -264, -100], "900 K": [-412, -448, -314, -137]}}, "conductivity_over_relaxation_time_1e18_per_ohm_m_s": {"300 K": [0.032, 0.32, 3.2, 33], "600 K": [0.045, 0.33, 3.3, 32], "900 K": [0.39, 0.51, 3.2, 31]}, "conductivity_over_relaxation_time_by_axis_1e18_per_ohm_m_s": {"a": {"300 K": [0.027, 0.27, 2.5, 29], "600 K": [0.041, 0.27, 2.7, 28], "900 K": [0.42, 0.48, 2.8, 28]}, "c": {"300 K": [0.041, 0.42, 4.5, 43], "600 K": [0.052, 0.44, 4.4, 40], "900 K": [0.32, 0.55, 4.1, 36]}}, "undoped_seebeck_coefficient_microvolt_per_K": {"300 K": 187, "600 K": 27, "900 K": -53}, "undoped_seebeck_coefficient_with_scattering_by_density_of_states_microvolt_per_K": {"300 K": 39, "600 K": 107, "900 K": 40}, "undoped_seebeck_coefficient_by_axis_microvolt_per_K": {"a": {"300 K": 488, "600 K": 213, "900 K": 67}, "c": {"300 K": -1126, "600 K": -621, "900 K": -399}}, "undoped_conductivity_over_relaxation_time_1e18_per_ohm_m_s": {"300 K": 4e-05, "600 K": 0.032, "900 K": 0.39}, "undoped_conductivity_over_relaxation_time_by_axis_1e18_per_ohm_m_s": {"a": {"300 K": 4.8e-05, "600 K": 0.037, "900 K": 0.43}, "c": {"300 K": 2.2e-05, "600 K": 0.021, "900 K": 0.3}}, "undoped_carriers_of_each_sign_per_cm3": {"300 K": 520000000000000.0, "600 K": 4.5e+17, "900 K": 6.4e+18}, "fermi_level_above_the_conduction_band_bottom_eV": {"300 K": [-0.09, -0.03, 0.05, 0.22], "600 K": [-0.24, -0.12, 0.01, 0.2], "900 K": [-0.28, -0.23, -0.06, 0.17]}, "conductivity_mass_in_electron_masses": {"300 K": [0.89, 0.89, 0.88, 0.84], "600 K": [0.87, 0.87, 0.87, 0.87], "900 K": [0.88, 0.88, 0.89, 0.91]}, "seebeck_mass_in_electron_masses": {"300 K": [1.5, 1.5, 1.7, 2.1], "600 K": [1.8, 1.8, 1.9, 2.1], "900 K": [2.0, 2.0, 2.0, 2.1]}, "highest_power_factor_over_relaxation_time_1e10_W_per_m_K2_s": {"300 K": 13, "600 K": 43, "900 K": 74}, "doping_at_that_power_factor_per_cm3": {"300 K": 5e+20, "600 K": 1e+21, "900 K": 1e+21}, "seebeck_coefficient_at_that_power_factor_microvolt_per_K": {"300 K": -90, "600 K": -115, "900 K": -154}, "with_a_coefficient_of_at_least_100_microvolt_per_K": {"highest_power_factor_over_relaxation_time_1e10_W_per_m_K2_s": {"300 K": 13}, "doping_at_that_power_factor_per_cm3": {"300 K": 4e+20}, "seebeck_coefficient_at_that_power_factor_microvolt_per_K": {"300 K": -101}}, "gap_of_these_bands_eV": 0.58}, "structure": {"cell": {"a": 6.101, "c": 12.155}, "sites": [["Hf", "4d", 0, 0.5, 0.25], ["Zr", "2a", 0, 0, 0], ["Ni", "8i", 0.2383, 0.2383, 0.1342], ["Bi", "4c", 0, 0.5, 0], ["Sb", "4e", 0, 0, 0.2621]], "relaxed_in": "r²SCAN", "starting_structure": "a calculated one from the Open Quantum Materials Database"}, "ground_state": {"method": "r²SCAN", "program": "dft", "energy_above_hull_meV_per_atom": 0, "magnetic_order": "none"}, "notes_on_the_results": {"notes": ["The undoped crystal's own electrons and holes change the coefficient by 10 μV/K or more up to 10¹⁸ per cm³ at 600 K and up to 10¹⁹ at 900 K, and the second set's often at heavier doping and lower temperature too. Those values hang on the gap, and on giving electrons and holes the same relaxation time. HSE06 gives these bands a gap of 0.61 eV.", "The bands have a gap of 0.58 eV, against a gap of 0.59 eV without spin–orbit coupling.", "Within 0.3 eV of their bottom, the conduction bands have minima at the zone-boundary point k = (0, 0, 1) (one valley), at the zone-boundary point k = (0, 0, 1) (one valley, 0.06 eV higher), at the zone-boundary point k = (0, 0, 1) (one valley, 0.11 eV higher) and at the zone-boundary point k = (0, 0, 1) (one valley, 0.27 eV higher). Here k is in the reciprocal axes of the conventional cell. Valleys with a barrier of under 15 meV between them count as one.", "The undoped values hang on the gap, and the coefficient above all on the assumption that electrons and holes have the same relaxation time. At 900 K the two sets disagree even in its sign, so the bands alone don't settle it. At 300 K they hold only for a perfect crystal, since a real one's defects can outnumber so few carriers. At 300 K the coefficient can be tens of μV/K off, since the sums count no state over 18 kT from the Fermi level.", "The highest power factor is sought among the dopings of 10¹⁷ to 10²¹ per cm³ that give the coefficient the carriers' own sign, and leave the Fermi level within 0.5 eV of the gap. At 600 and 900 K it is still rising at one of those limits. At 300 K its coefficient is under 100 μV/K in size, so the carriers' own conduction of heat would leave a poor thermoelectric."]}, "run_times": {"this_property": ["r²SCAN+SOC single point with band energies, 3 runs (11 atoms, 75 k-points): from 32 s (bands at 27 k-points) to 2.1 min (bands at 114 k-points) on 16 vCPUs (Intel Xeon), summing to 3.8 min.", "BoltzTraP2, band interpolation and Boltzmann transport (11 atoms, 22 bands, 210 irreducible k-points): 8 s on 4 vCPUs (Intel Xeon).", "BoltzTraP2, band interpolation and search for valleys (11 atoms, 22 bands, 210 irreducible k-points): 3 s on 4 vCPUs (Intel Xeon).", "Together these used 61 vCPU-minutes."]}}